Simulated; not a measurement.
{"formula": "ZnSe", "space_group": "P6_3mc", "property": "dielectric response", "method": {"name": "r²SCAN perturbation theory, at 0 K", "program": "dft", "known_error": "In our tests against measurements, in r²SCAN, electronic permittivities of main-group and closed-shell compounds were typically 4% too high (65 crystals), and static ones under 20 were 4% off (85, mostly measured at room temperature)."}, "notes": ["The indices and the reflectance, at normal incidence, hold well below the gap and above the vibrations, and the polarisability is by Clausius and Mossotti's relation. A single permittivity is a mean over directions, and the single index and the reflectance follow from the mean electronic permittivity. The principal indices are listed lowest first, and the birefringence is their spread.", "Tensors have x along a and y in the plane of a and b, and a Born tensor is that of the atom at its site's listed position, with a row for each direction of the field. An element's sites are numbered in the structure's order.", "The listed frequencies are harmonic, at Γ and transverse, with each degenerate set given once. Stability away from Γ wasn't calculated.", "The static permittivity is for a cell that keeps its shape, so it leaves out any part from a piezoelectric strain.", "The remaining notes are on the crystal's structure and ground state.", "A crystal with this formula and space group has been made, but this one began from another, predicted structure, and needn't have the same arrangement of atoms.", "The gap in r²SCAN is typically 20 to 30% too narrow, by our tests."], "caution": "Some of these results are doubtful; see the notes after them.", "values": {"static_permittivity": 9.4, "electronic_permittivity": 6.37, "ionic_permittivity": 3.03, "refractive_index": 2.52, "principal_refractive_indices": [2.523, 2.523, 2.527], "birefringence": 0.005, "reflectance_below_the_gap": 0.187, "electronic_polarisability_Å3_per_formula_unit": 6.97, "static_permittivity_tensor": [[9.35, 0, 0], [0, 9.35, 0], [0, 0, 9.5]], "electronic_permittivity_tensor": [[6.36, 0, 0], [0, 6.36, 0], [0, 0, 6.39]], "born_charges_e": [{"site": "Zn1", "mean": 2.05, "tensor": [[2.03, 0, 0], [0, 2.03, 0], [0, 0, 2.07]]}, {"site": "Zn2", "mean": 2.03, "tensor": [[2.01, 0, 0], [0, 2.01, 0], [0, 0, 2.08]]}, {"site": "Zn3", "mean": 2.06}, {"site": "Se1", "mean": -2.05, "tensor": [[-2.03, 0, 0], [0, -2.03, 0], [0, 0, -2.09]]}, {"site": "Se2", "mean": -2.04}, {"site": "Se3", "mean": -2.04, "tensor": [[-2.03, 0, 0], [0, -2.03, 0], [0, 0, -2.07]]}], "infrared_active_frequencies_cm-1": [51, 51, 142, 143, 203, 204, 205, 206, 227, 228], "permittivity_that_each_adds": [0.0, 0.0, 0.0, 0.0, 0.09, 1.04, 1.9, 0.0, 0.0, 0.0], "other_optical_frequencies_cm-1": [33, 34, 55, 79, 79, 173, 203, 205, 206, 213, 243, 243], "highest_polar_longitudinal_frequency_cm-1": 249}, "measured": ["Measured on ZnSe (zincblende, F-43m): electronic permittivity 6.2 (300 K).", "Measured on ZnSe (F-43m): electronic permittivity 5.7.", "Measured on ZnSe (zinc blende, F-43m): highest zone-centre phonon 205 cm⁻¹ (powder, 300 K, Raman scattering).", "Measured on ZnSe (F-43m): refractive index 2.4 (mean value).", "Measured on ZnSe (F-43m): refractive index 2.43 (IR window material).", "Measured on ZnSe (F-43m): static permittivity 9.2 (300 K).", "Measured on ZnSe (cubic, F-43m): static permittivity 9.1 (300 K).", "Measured on ZnSe (phase not stated): static permittivity 9.1 (single crystal, low frequency, cubic).", "Measured on ZnSe (zincblende, F-43m): zone-centre LO phonon 250 cm⁻¹.", "Measured on ZnSe (zincblende, F-43m): zone-centre LO phonon 250 cm⁻¹ (298 K).", "Measured on ZnSe (cubic, F-43m): zone-centre LO phonon 7.6 THz, or 254 cm⁻¹."], "structure": {"cell": {"a": 4.005, "c": 19.65}, "sites": [["Zn", "2a", 0, 0, 0], ["Zn", "2b", "1/3", "2/3", 0.1669], ["Zn", "2b", "1/3", "2/3", 0.8333], ["Se", "2a", 0, 0, 0.1251], ["Se", "2b", "1/3", "2/3", 0.2917], ["Se", "2b", "1/3", "2/3", 0.9581]], "relaxed_in": "r²SCAN", "starting_structure": "a calculated one from the Alexandria database"}, "ground_state": {"method": "r²SCAN", "program": "dft", "energy_above_hull_meV_per_atom": 0, "magnetic_order": "none"}, "notes_on_the_results": {"notes": ["The k-mesh may be coarse for the vibrations. It wasn't refined further, since a small error in their forces would change the static permittivity by under 4%.", "Of the 3.03 that the ions add to the mean permittivity, 1.90 comes from the vibration at 205 cm⁻¹ (kinetic energy 54% Zn and 46% Se) and 1.04 from that at 204 cm⁻¹ (55% Zn and 45% Se). The polar vibrations' mean frequency, weighted by what each adds and taken over inverse squares, is 204 cm⁻¹.", "The lowest optical vibration's kinetic energy is 53% Se and 47% Zn, and the highest one's 53% Zn and 47% Se."]}, "run_times": {"this_property": ["r²SCAN DFPT Γ-point phonons, permittivity and Born charges with their ground state (12 atoms, 98 k-points, 200-point k-mesh for the density and further k-points of its own for the field's response): 82 s on 16 vCPUs (AMD EPYC)."]}}